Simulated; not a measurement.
{"film": "amorphous InGaZnO₄", "defect": "two H in an oxygen vacancy", "method": "Plane-wave PAW DFT in VASP 6.6.1, with the potentials In_d, Ga_d_GW, Zn, O and H, at 450 eV, in a periodic amorphous cell of about 72 metal atoms, made self-consistent at the one k-point (¼, ¼, ¼). Each run begins with a rough one in PBEsol, which in a charged cell gives a BRMIX warning, as it starts from neutral atoms. Every run is a single point at a structure that r²SCAN relaxed in our DFT code, in a cell that a learned potential had quenched. A defect's structure is a minimum from a search about one site. It needn't be the lowest there, nor its charge the stable one. The cell has one defect for about 100 O, and a uniform background cancels any charge. Its O are matched to the perfect film's by the least movement, which also names any vacant site, and a distance from the defect is from the nearest of that site and its H. r²SCAN and LAK are meta-GGAs, and HSE06 is a screened hybrid. A quadrupole coupling, as NMR sees it, is C_Q = eQV_zz/h, where V_zz is the largest principal value in size of the electric field gradient at the nucleus, with the atoms at rest and no spin. η is that tensor's asymmetry, from 0 to 1, and near 1 the sign of C_Q means little. Q is 2.85783 for ²H, −25.58 for ¹⁷O, 772 for ¹¹⁵In, 107 for ⁷¹Ga and 122 for ⁶⁷Zn, in mb (Pyykkö, Mol. Phys. 116, 1328, 2018), the last good to 8%. The cores are frozen, so their polarisation is left out. The atoms described are any H, any hydroxyl's O, the nearest metal to any H on metal and, where electrons are trapped, the nearby metal or pair of metals whose spheres gain most s electrons in r²SCAN. Beside an H, those must also match the metals that hold the electrons in our DFT code. If that leaves no O or no metal, the most changed one is added, which is that within 4 Å whose 1s level the defect moves most, up or down. In, Ga and Zn count as bonded to O within 2.65, 2.35 and 2.5 Å, and to H within 2.45, 2.2 and 2.25, and H to O within 1.3.", "film's_making": "The film is modelled by 8 cubic, periodic and stoichiometric cells of 168 atoms, with no surface and no hydrogen of their own. A learned potential cooled each from a melt, at 10 K/ps from 1,900 to 700 K, at no pressure. r²SCAN relaxed the cells to zero pressure, though a cube keeps a shear stress of about 1 GPa, and aged them: it put a vacancy (neutral, and +2) or a proton at each O, or a hydride beside each metal atom, relaxed, undid that and relaxed again, and kept any form that was over 0.04 eV lower with no O–O or metal–metal bond. A wider search can still find lower ones. A sputtered or ALD film isn't made so, and its structure may differ.", "known_errors": "Against PySCF's r²SCAN with all electrons in 11 small molecules, the gradients at In, Ga and Zn were on average 10 to 12% too small with the usual potentials, and 2 to 4% with semicore ones, which free the next s and p shells. With either they were about 4% too small at O, and 3% too large at H. In four cells of amorphous InGaZnO₄, semicore potentials raised In's by 10%, Ga's by 9% and Zn's by 4%. No value here is corrected for that. In five defects' cells with the usual potentials, a cutoff of 600 eV or four k-points moved an element's in r²SCAN by under 1% on average. No larger cell was tried, and no second code has repeated a film.", "lab_check": "Against seven measured couplings of Zn, Ga and O in crystalline oxides and hydroxides, r²SCAN's median miss was 20%, which misses our bar of 15%, LAK's 20% and HSE06's 18%. r²SCAN's were 20 to 26% too small at three Ga, 43% at the one Zn, and up to 17% too large at three O. With semicore potentials, which we tried afterwards, its median miss was 18%. We found none at In or H, or in a film.", "series": "Quadrupole couplings: pairs of H in oxygen vacancies in amorphous InGaZnO₄", "cell": {"name": "cell 4, site 162", "atoms_with_no_defect": "In24 Ga24 Zn24 O96", "side_Å": 12.96, "film's_density_g/cm³": 5.84}, "charge": "+2", "hydrogen_is": "one H on metal and a hydroxyl", "metals_about_the_vacant_site_in_the_perfect_film": "InGaZn", "atoms_within_4_Å_of_the_defect_or_described_below,_by_their_numbers_in_this_cell,_xyz_in_Å": "the vacant site: 0.29 0.16 0.19; H 167: 0.00 0.00 0.00; H 168: 3.01 2.16 -2.12; O 95: 2.12 1.61 -2.07; O 152: 4.31 2.93 -2.49; Ga 26: -1.11 0.09 -1.19; Zn 56: 0.25 -1.74 0.53; Ga 27: 0.78 2.50 -1.13; Ga 28: 2.48 -0.26 -2.00; O 160: 3.38 3.59 -0.11; In 6: 0.12 1.51 2.30; O 128: 1.38 -1.63 -1.44; O 78: 1.73 -1.36 1.74; O 112: -0.66 1.69 -1.94; O 148: -1.67 -1.49 1.46; O 159: 0.59 2.81 0.66; O 101: 3.81 -0.06 -0.74; Zn 62: 2.23 1.49 -4.71; O 79: -2.81 0.09 -0.45; In 22: 5.55 1.48 -3.36; In 19: 5.35 3.08 -0.56; In 15: 3.85 4.15 -4.18; O 82: 1.80 3.53 -4.53; O 86: -1.34 -1.26 -2.41; O 141: 4.14 2.07 -4.98; O 114: 0.80 4.26 -1.58; O 125: 2.74 -0.41 -3.83; O 74: 2.30 1.49 2.21; O 157: -1.95 1.55 1.95; In 12: 3.31 -0.09 1.22; Ga 29: 2.88 5.21 -0.87; Ga 41: -2.96 0.00 1.51; O 98: -0.58 -3.37 -0.15; O 93: 6.26 1.38 -1.36; O 120: 2.91 5.57 -2.70; O 119: -0.09 -0.12 3.63; Zn 57: 2.40 3.32 1.48; Ga 46: 1.49 -1.26 3.56; In 20: 0.64 4.93 -3.54; In 11: -0.49 -3.14 -2.35; Zn 58: -3.17 -1.53 -1.85", "nuclei": [{"nucleus": "²H of atom 167", "is": "an H on metal", "neighbours_(and_how_many_O_each_metal_has)": "Ga at 1.63 Å (3 O), Zn at 1.83 Å (4 O); nearest O at 2.58 and 2.66 Å", "C_Q_MHz": {"r²SCAN": 0.055, "LAK": 0.057, "HSE06": 0.056}, "η": {"r²SCAN": 0.53, "LAK": 0.52, "HSE06": 0.55}}, {"nucleus": "²H of atom 168", "is": "a hydroxyl's H", "neighbours_(and_how_many_O_each_metal_has)": "nearest O at 1.046 and 1.56 Å; its O has Ga at 1.86 Å (4 O), Ga at 1.91 Å (4 O)", "C_Q_MHz": {"r²SCAN": 0.113, "LAK": 0.108, "HSE06": 0.112}, "η": {"r²SCAN": 0.17, "LAK": 0.18, "HSE06": 0.17}}, {"nucleus": "¹⁷O of atom 95", "is": "a hydroxyl's O", "neighbours_(and_how_many_O_each_metal_has)": "Ga at 1.86 Å (4 O), Ga at 1.91 Å (4 O); H at 1.046 Å", "from_the_defect_Å": 1.05, "in_the_perfect_film": "Ga at 1.83 Å (4 O), Ga at 1.84 Å (4 O), Zn at 2.02 Å (4 O)", "moved_from_there_Å": 0.44, "in_the_perfect_film_in_r²SCAN": {"C_Q_MHz": 6.09, "η": 0.21}, "C_Q_MHz": {"r²SCAN": 5.54, "LAK": 5.38, "HSE06": 5.68}, "η": {"r²SCAN": 0.49, "LAK": 0.61, "HSE06": 0.46}}, {"nucleus": "⁷¹Ga of atom 26", "is": "the nearest metal to an H on metal", "neighbours": "O at 1.82, 1.83 and 1.85 Å; H at 1.63 Å; nearest metal Zn at 2.70 Å", "from_the_defect_Å": 1.63, "in_the_perfect_film": "O at 1.81, 1.85, 1.86 and 1.87 Å; nearest metal Zn at 2.71 Å", "moved_from_there_Å": 0.17, "in_the_perfect_film_in_r²SCAN": {"C_Q_MHz": -12.4, "η": 0.58}, "C_Q_MHz": {"r²SCAN": -13.0, "LAK": -12.9, "HSE06": -13.3}, "η": {"r²SCAN": 0.35, "LAK": 0.36, "HSE06": 0.36}}], "other_atoms_within_4_Å": {"columns": "the atom (and its neighbours), its distance from the defect in Å, C_Q in MHz in the perfect film in r²SCAN, the same here in r²SCAN, LAK and HSE06, and η here in r²SCAN", "rows": ["O 152 (In3) 1.56 4.75 -1.53 -1.37 1.70 0.93", "Zn 56 (4 O and 1 H, was 5 O) 1.83 -23.8 -21.9 -22.3 -22.7 0.46", "Ga 27 (4 O) 2.47 -19.3 -12.4 -12.3 -13.0 0.80", "Ga 28 (4 O) 2.48 20.0 27.8 27.8 28.5 0.16", "O 160 (InGaZn) 2.50 4.38 5.25 4.92 5.44 0.24", "In 6 (5 O, was 6 O) 2.50 131 247 246 261 0.25", "O 128 (InGa2Zn) 2.58 2.96 -3.68 -3.54 3.79 0.96", "O 78 (InGaZn, was InGaZn2) 2.60 2.26 5.35 5.04 5.50 0.29", "O 112 (InGa2) 2.66 5.23 4.89 4.51 5.09 0.20", "O 148 (InGa2Zn) 2.67 -2.04 -1.73 1.71 -1.76 0.94", "O 159 (InGaZn, was InGa2Zn) 2.71 -2.45 -3.45 -3.31 -3.57 0.95", "O 101 (InGaZn) 2.73 4.89 4.51 4.26 4.69 0.77", "Zn 62 (4 O) 2.78 -17.6 -19.3 -19.5 -20.1 0.89", "O 79 (InGa2Zn) 2.85 3.52 3.54 3.30 3.70 0.83", "In 22 (5 O) 2.90 250 -190 -189 -202 0.96", "In 19 (5 O) 2.96 107 174 171 183 0.77", "In 15 (6 O) 2.98 -261 -167 -168 -177 0.91", "O 82 (In2Zn2) 3.02 1.70 -2.07 -1.88 -2.26 0.92", "O 86 (InGaZn) 3.03 -3.99 -3.85 -3.63 -4.00 0.77", "O 141 (In2GaZn) 3.07 -2.86 -1.99 -1.89 -2.05 0.72", "O 114 (InGa2) 3.10 2.82 3.11 2.98 3.24 0.69", "O 125 (Ga2Zn2, was Ga2Zn) 3.10 3.15 2.14 2.02 2.26 0.56", "O 74 (In2Zn2) 3.15 -1.96 1.71 1.64 1.80 0.76", "O 157 (In2Ga) 3.16 5.27 5.53 5.14 5.79 0.41", "In 12 (5 O) 3.20 -253 186 184 -197 0.98", "Ga 29 (4 O) 3.30 14.6 13.5 13.8 13.9 0.76", "Ga 41 (5 O) 3.33 9.1 -11.5 -11.6 -12.2 0.53", "O 98 (In2GaZn) 3.43 0.80 0.35 0.27 0.44 0.82", "O 93 (In3) 3.43 4.75 4.79 4.39 5.06 0.20", "O 120 (In2GaZn) 3.47 -2.89 -2.90 -2.78 -3.05 0.54", "O 119 (In3Ga) 3.47 -1.73 -2.26 -2.13 -2.36 0.94", "Zn 57 (4 O) 3.83 16.7 20.7 21.2 21.1 0.38", "Ga 46 (4 O) 3.85 26.3 27.8 28.1 29.2 0.46", "In 20 (5 O) 3.91 292 267 263 280 0.22", "In 11 (6 O) 3.96 -109 -99 -97 -103 0.80", "Zn 58 (4 O) 3.97 27.3 29.8 30.4 30.3 0.46"]}, "run_times": ["r²SCAN ground state, with core levels and field gradients, in VASP, 2 runs (168 to 169 atoms): 918 to 1,881 s each on 16 vCPUs (Intel Xeon).", "LAK ground state, with core levels and field gradients, in VASP (169 atoms): 913 s on 16 vCPUs (AMD EPYC).", "HSE06 ground state, with core levels and field gradients, in VASP (169 atoms): 3,573 s on 16 vCPUs (AMD EPYC)."]}